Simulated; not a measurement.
{"formula": "NbV6Mo12", "space_group": "P-1", "property": "orbital make-up of the electronic states", "method": {"name": "r²SCAN, with Löwdin's projections of the states", "program": "our DFT code", "known_error": "In our tests on 61 crystals, our DFT code and VASP agreed within 0.05 eV on a centre and 1 point on a share nine times in ten, but another choice of orbitals often changes a share by 10 to 60% of itself, and typically moves a centre by 0.1 eV, or by 0.3 for an early metal's d and 0.7 for a metal's p."}, "notes": ["Our DFT code projects the states on free atoms' orbitals, made orthogonal by Löwdin's method, and our own script averages over energy, so counts and shares are approximate.", "A shell's centre is the mean energy of the middle 80% of its filled states, over all its element's atoms, and its marks are the means around their 10% and 90% points. Its count includes its share of the bonds, so a formally empty shell has one too.", "Energies are from the Fermi level, and states are counted down to −17 eV. A shell may have gaps between its marks, so its centre is a mean and needn't be a level. Weight in a distant band can pull a mark far out, and the centre too.", "Densities of states are of both spins, and are converged to about 5%, except beside narrow peaks and in dips. Those at the Fermi level are averaged over about 0.1 eV, so beside a steep edge they take in its tail.", "The rest of the states lies in shells that aren't named, such as most elements' outer s, or in no orbital, as between the atoms. Most metals' empty p shells aren't projected on, so their neighbours' counts and shares take in part of that weight."], "values": {"filled_shells": {"Nb 4d": {"electrons_per_atom": 4.3, "centre_eV": -2.21, "lower_mark_eV": -4.1, "upper_mark_eV": -0.6}, "V 3d": {"electrons_per_atom": 3.8, "centre_eV": -1.67, "lower_mark_eV": -3.6, "upper_mark_eV": -0.4}, "Mo 4d": {"electrons_per_atom": 5.3, "centre_eV": -2.49, "lower_mark_eV": -4.2, "upper_mark_eV": -0.8}}, "states_at_the_fermi_level_per_eV_per_atom": 0.54, "mean_states_per_eV_per_atom_in_ranges_from_the_fermi_level": {"−1.5 to 0 eV": 1.17, "−0.3 to 0 eV": 0.61, "0 to 0.3 eV": 0.5, "0 to 1.5 eV": 0.71}, "shares_at_the_fermi_level_percent": {"Mo 4d": 40, "V 3d": 38, "Nb 4d": 4, "the rest": 18}, "states_at_the_fermi_level_per_eV_per_atom_of_its_element": {"Nb 4d": 0.38, "V 3d": 0.64, "Mo 4d": 0.34}}, "structure": {"cell": {"a": 5.151, "b": 6.759, "c": 9.191, "alpha": 105.76, "beta": 104.93, "gamma": 102}, "sites": [["Nb", "1a", 0, 0, 0], ["V", "2i", 0.1069, 0.8442, 0.5249], ["V", "2i", 0.27, 0.1072, 0.3197], ["V", "2i", 0.425, 0.3733, 0.1066], ["Mo", "2i", 0.0533, 0.4203, 0.266], ["Mo", "2i", 0.1551, 0.2604, 0.7866], ["Mo", "2i", 0.2125, 0.6816, 0.0538], ["Mo", "2i", 0.3154, 0.5253, 0.5789], ["Mo", "2i", 0.3677, 0.9466, 0.8387], ["Mo", "2i", 0.4781, 0.7918, 0.3722]], "relaxed_in": "r²SCAN", "starting_structure": "a calculated one from the Alexandria database"}, "ground_state": {"method": "r²SCAN", "program": "our DFT code", "energy_above_hull_meV_per_atom": 23, "magnetic_order": "none"}, "notes_on_the_results": {"notes": ["Within 1.5 eV of the Fermi level the density of states, per eV and atom and averaged over about 0.1 eV, is highest (1.56) at −1.10 eV. Within 1.5 eV of the Fermi level it is lowest (0.50) at +0.20 eV."]}, "run_times": {"this_property": ["Our DFT code, r²SCAN single point with density of states (19 atoms, 210 k-points, 1,232-point k-mesh for the density of states): 5.4 min on 16 vCPUs (Intel Xeon)."]}}